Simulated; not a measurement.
{"material": "Pm-3m ScPt(110) on Cmce Ga(100)", "family": "joints between two conductors", "design": {"substrate": "Ga", "film": "ScPt", "fit": 1}, "method": "One abrupt interface between two stoichiometric slabs in vacuum, at 0 K, with the film strained to the substrate. Indices are on the axes of each space group's standard setting. Each crystal was relaxed beforehand in r²SCAN+rVV10 in VASP. The learned potential PET-MAD ranked its faces and endings, and with D3 chose the arrangement, and but for magnetic metals and some other magnets set the film's thinning and inner displacements and each slab's far face, which DFT holds as they are. r²SCAN+rVV10 in our DFT code (PAW, 480 eV, dipole correction) relaxed up to 6 Å on each side of the interface, and the same atoms of each slab alone, for up to three pairs of endings. The values are those of the pair with the highest work of separation less the cost of its two cuts, which is the potential's less what the bare slabs gain in DFT.", "check_against_measurements": {"summary": "The works were compared with published values for 30 pairs. The 6 pairs of solid elements, whose values rest on estimated surface energies, were 0.27 J/m² off (root mean square), but the 24 of a metal on a carbide, nitride or boride, mostly measured as liquid drops and then raised by 28% (the median by which the solid metals' calculated surface energies exceed their liquids' measured surface tensions), were 1.3 J/m² too high on average, and their differences hardly beat predicting none (1.15 against 1.26 J/m²). The work functions of 41 faces, nearly all of elements, were 0.31 eV off, and 0.11 eV too low on average. Works between other compounds, and the distance, are unchecked. About a fifth of the library was added after this comparison: most of its magnets, ordered alloys and semimetals, every crystal of over 24 atoms, and those with Pr, Nd or a noble gas.", "properties": {"work of separation": {"bar": "missed, with an error in a change of 1.18 J/m², against a bar of 0.45 and 1.44 for predicting no change", "least_change_taken_as_resolved": "1.45 J/m²"}, "contact potential": {"bar": "missed, with an error in a change of 0.41 eV, against a bar of 0.30 and 0.82 for predicting no change", "least_change_taken_as_resolved": "0.45 eV"}}}, "warnings": ["Nothing tests how far the two crystals would react in time, or whether this interface could be grown. Other faces, endings or oxygen contents can give very different values."], "substrate": {"formula": "Ga", "space_group": "Cmce", "lattice_lengths_A": [4.465, 7.564, 4.483], "face": "(100)", "cells_in_the_ending": 1, "outer_planes_before_relaxing": "Ga₄, Ga₄ at 2.2 Å", "bare_work_function_eV": 4.49}, "film": {"formula": "ScPt", "space_group": "Pm-3m", "lattice_lengths_A": [3.282, 3.282, 3.282], "face": "(110)", "cells_in_the_ending": 1, "outer_planes_before_relaxing": "ScPt, ScPt at 2.3 Å", "on_the_relaxed_bare_face": "each element's outermost atom lies at a depth of 0.0 Å for Sc and 0.3 Å for Pt", "note": "The lattice lengths are the unstrained crystal's, and the bare levels the strained film's.", "bare_work_function_eV": 3.69}, "fit": "7 cells of ScPt(110) on 3 of Ga(100), with [1-10] along [001], in 101.7 Å² and 142 atoms; the film is strained by −1.2% and −3.4% in the plane and +2.3% along its normal", "values": {"work_of_separation_J_per_m2": 2.0, "shortest_distance_across_A": 2.51, "contact_potential_eV": -0.8}, "standard_errors": {}, "definitions": {"work_of_separation_J_per_m2": "The energy to part the interface into two relaxed slabs, with the film still strained.", "shortest_distance_across_A": "The shortest distance between an atom of the substrate and one of the film.", "contact_potential_eV": "The film's work function less the substrate's, on the bare faces that join."}, "search": ["the learned potential PET-MAD, with D3's dispersion, relaxed 32 placings, and has a work of separation of 2.08 J/m² for this one", "Ga ends, before relaxing and in one cell of its face, in Ga₄, Ga₄ at 2.2 Å", "ScPt ends, before relaxing and in one cell of its face, in ScPt, ScPt at 2.3 Å"], "other_endings": [], "bonding": "shortest distance across 2.51 Å (Pt–Ga, the film's atom first); contacts within 1.17 times their covalent radii and 0.7 Å of both atoms' shortest: Pt–Ga 8.8 per nm² at 2.51–2.77 Å, Sc–Ga 18.7 per nm² at 2.78–3.27 Å", "structure": {"cell_A": [[4.483, 0.0, 0.0], [0.0, 22.692, 0.0], [0.0, 0.0, 38.4]], "symbols": "Ga Ga Ga Ga Ga Ga Ga Ga Ga Ga Ga Ga Ga Ga Ga Ga Ga Ga Ga Ga Ga Ga Ga Ga Ga Ga Ga Ga Ga Ga Ga Ga Ga Ga Ga Ga Ga Ga Ga Ga Ga Ga Ga Ga Ga Ga Ga Ga Ga Ga Ga Ga Ga Ga Ga Ga Ga Ga Ga Ga Ga Ga Ga Ga Ga Ga Ga Ga Ga Ga Ga Ga Sc Pt Sc Pt Sc Pt Sc Pt Sc Pt Sc Pt Sc Pt Sc Pt Sc Pt Sc Pt Sc Pt Sc Pt Sc Pt Sc Pt Sc Pt Sc Pt Sc Pt Sc Pt Sc Pt Sc Pt Sc Pt Sc Pt Sc Pt Sc Pt Sc Pt Sc Pt Sc Pt Sc Pt Sc Pt Sc Pt Sc Pt Sc Pt Sc Pt Sc Pt Sc Pt", "substrate_atoms": 72, "positions_from_the_learned_potential_A": [[2.02, 1.25, 7.66], [2.46, 6.3, 7.66], [4.26, 2.52, 7.66], [0.22, 5.03, 7.66], [1.79, 4.94, 9.92], [2.69, 2.62, 9.91], [4.04, 6.41, 9.91], [0.45, 1.16, 9.91], [1.86, 1.18, 12.13], [2.62, 6.38, 12.13], [4.11, 2.6, 12.13], [0.38, 4.96, 12.13], [1.96, 4.95, 14.34], [2.57, 2.56, 14.34], [4.13, 6.42, 14.27], [0.34, 1.16, 14.33], [1.83, 1.12, 16.6], [2.44, 6.32, 16.65], [4.06, 2.48, 16.55], [0.26, 4.81, 16.26], [2.16, 4.92, 19.13], [2.6, 2.44, 18.82], [4.4, 6.06, 18.38], [0.42, 1.21, 18.84], [2.02, 8.81, 7.66], [2.46, 13.87, 7.66], [4.26, 10.09, 7.66], [0.22, 12.6, 7.66], [1.79, 12.5, 9.92], [2.69, 10.19, 9.91], [4.04, 13.97, 9.91], [0.45, 8.72, 9.91], [1.86, 8.74, 12.13], [2.62, 13.95, 12.13], [4.11, 10.17, 12.13], [0.38, 12.53, 12.13], [1.88, 12.53, 14.41], [2.57, 10.15, 14.39], [4.12, 13.91, 14.34], [0.36, 8.77, 14.37], [1.88, 8.77, 16.75], [2.59, 13.94, 16.61], [4.09, 10.2, 16.54], [0.4, 12.55, 16.68], [1.87, 13.05, 19.36], [2.09, 9.6, 19.42], [4.12, 14.14, 18.66], [4.38, 8.56, 18.62], [2.02, 16.38, 7.66], [2.46, 21.43, 7.66], [4.26, 17.65, 7.66], [0.22, 20.16, 7.66], [1.79, 20.06, 9.92], [2.69, 17.75, 9.91], [4.04, 21.54, 9.91], [0.45, 16.29, 9.91], [1.86, 16.31, 12.13], [2.62, 21.51, 12.13], [4.11, 17.73, 12.13], [0.38, 20.09, 12.13], [1.95, 20.11, 14.34], [2.54, 17.72, 14.31], [4.18, 21.49, 14.28], [0.35, 16.28, 14.31], [1.95, 16.37, 16.62], [2.7, 21.51, 16.5], [4.12, 17.82, 16.33], [0.51, 20.09, 16.53], [2.03, 20.26, 19.02], [2.44, 17.76, 19.05], [4.29, 21.46, 18.57], [0.2, 16.6, 18.48], [4.11, 22.68, 30.74], [1.86, 1.61, 30.43], [1.87, 22.68, 28.3], [4.11, 1.61, 28.35], [4.11, 22.68, 25.97], [1.87, 1.61, 25.97], [1.78, 0.02, 23.62], [4.02, 1.63, 23.32], [3.91, 22.63, 21.11], [1.73, 1.61, 21.31], [4.11, 3.23, 30.74], [1.86, 4.85, 30.43], [1.87, 3.23, 28.3], [4.11, 4.85, 28.35], [4.11, 3.23, 25.97], [1.87, 4.85, 25.97], [1.83, 3.17, 23.63], [4.09, 4.82, 23.6], [4.09, 3.32, 21.03], [1.82, 4.91, 21.63], [4.11, 6.47, 30.74], [1.86, 8.09, 30.43], [1.87, 6.47, 28.3], [4.11, 8.09, 28.35], [4.11, 6.47, 25.97], [1.87, 8.09, 25.97], [1.88, 6.47, 23.72], [4.14, 8.09, 23.61], [4.12, 6.51, 21.1], [1.9, 8.09, 21.6], [4.11, 9.71, 30.74], [1.86, 11.33, 30.43], [1.87, 9.71, 28.3], [4.11, 11.33, 28.35], [4.11, 9.71, 25.97], [1.87, 11.33, 25.97], [1.91, 9.73, 23.68], [4.14, 11.33, 23.52], [4.21, 9.7, 21.23], [1.92, 11.33, 21.36], [4.11, 12.95, 30.74], [1.86, 14.57, 30.43], [1.87, 12.95, 28.3], [4.11, 14.57, 28.35], [4.11, 12.95, 25.97], [1.87, 14.57, 25.97], [1.88, 12.93, 23.68], [4.1, 14.57, 23.62], [4.12, 12.95, 21.21], [1.85, 14.57, 21.61], [4.11, 16.2, 30.74], [1.86, 17.81, 30.43], [1.87, 16.19, 28.3], [4.11, 17.81, 28.35], [4.11, 16.19, 25.97], [1.87, 17.81, 25.97], [1.84, 16.21, 23.69], [4.07, 17.84, 23.53], [4.05, 16.15, 21.14], [1.75, 17.77, 21.55], [4.11, 19.44, 30.74], [1.86, 21.06, 30.43], [1.87, 19.43, 28.3], [4.11, 21.06, 28.35], [4.11, 19.43, 25.97], [1.87, 21.06, 25.97], [1.82, 19.45, 23.65], [4.02, 21.07, 23.54], [4.03, 19.39, 20.96], [1.71, 21.0, 21.53]], "relaxed_positions_A": [[2.02, 1.25, 7.66], [2.46, 6.3, 7.66], [4.26, 2.52, 7.66], [0.22, 5.03, 7.66], [1.79, 4.94, 9.92], [2.69, 2.62, 9.91], [4.04, 6.41, 9.91], [0.45, 1.16, 9.91], [1.86, 1.18, 12.13], [2.62, 6.38, 12.13], [4.11, 2.6, 12.13], [0.38, 4.96, 12.13], [1.9, 4.92, 14.32], [2.63, 2.57, 14.35], [4.1, 6.42, 14.3], [0.39, 1.15, 14.35], [1.8, 1.11, 16.62], [2.54, 6.35, 16.56], [4.03, 2.5, 16.58], [0.36, 4.8, 16.35], [2.11, 4.95, 19.17], [2.62, 2.44, 18.86], [4.34, 6.07, 18.43], [0.43, 1.21, 18.89], [2.02, 8.81, 7.66], [2.46, 13.87, 7.66], [4.26, 10.09, 7.66], [0.22, 12.6, 7.66], [1.79, 12.5, 9.92], [2.69, 10.19, 9.91], [4.04, 13.97, 9.91], [0.45, 8.72, 9.91], [1.86, 8.74, 12.13], [2.62, 13.95, 12.13], [4.11, 10.17, 12.13], [0.38, 12.53, 12.13], [1.83, 12.52, 14.42], [2.63, 10.18, 14.38], [4.09, 13.93, 14.34], [0.4, 8.76, 14.38], [1.83, 8.75, 16.72], [2.64, 13.96, 16.59], [4.05, 10.21, 16.58], [0.45, 12.53, 16.73], [1.88, 12.99, 19.4], [2.08, 9.62, 19.45], [4.12, 14.11, 18.7], [4.37, 8.58, 18.64], [2.02, 16.38, 7.66], [2.46, 21.43, 7.66], [4.26, 17.65, 7.66], [0.22, 20.16, 7.66], [1.79, 20.06, 9.92], [2.69, 17.75, 9.91], [4.04, 21.54, 9.91], [0.45, 16.29, 9.91], [1.86, 16.31, 12.13], [2.62, 21.51, 12.13], [4.11, 17.73, 12.13], [0.38, 20.09, 12.13], [1.9, 20.1, 14.37], [2.59, 17.74, 14.3], [4.14, 21.5, 14.29], [0.37, 16.28, 14.33], [1.87, 16.33, 16.57], [2.74, 21.52, 16.52], [4.03, 17.82, 16.42], [0.54, 20.06, 16.58], [2.05, 20.26, 19.08], [2.45, 17.73, 19.1], [4.3, 21.44, 18.61], [0.22, 16.58, 18.54], [4.07, 22.67, 30.82], [1.83, 1.6, 30.51], [1.83, 22.67, 28.38], [4.07, 1.6, 28.43], [4.08, 22.67, 26.05], [1.84, 1.6, 26.05], [1.77, 0.02, 23.66], [4.01, 1.61, 23.33], [3.9, 22.62, 21.15], [1.72, 1.63, 21.3], [4.07, 3.22, 30.82], [1.83, 4.84, 30.51], [1.83, 3.22, 28.38], [4.07, 4.84, 28.43], [4.08, 3.22, 26.05], [1.84, 4.84, 26.05], [1.81, 3.15, 23.7], [4.08, 4.82, 23.68], [4.06, 3.31, 21.1], [1.81, 4.87, 21.66], [4.07, 6.46, 30.82], [1.83, 8.08, 30.51], [1.83, 6.46, 28.38], [4.07, 8.08, 28.43], [4.08, 6.46, 26.05], [1.84, 8.08, 26.05], [1.86, 6.45, 23.76], [4.12, 8.09, 23.69], [4.12, 6.51, 21.16], [1.9, 8.09, 21.64], [4.07, 9.71, 30.82], [1.83, 11.32, 30.51], [1.83, 9.7, 28.38], [4.07, 11.32, 28.43], [4.08, 9.7, 26.05], [1.84, 11.32, 26.05], [1.89, 9.72, 23.75], [4.13, 11.32, 23.52], [4.2, 9.69, 21.29], [1.93, 11.32, 21.4], [4.07, 12.95, 30.82], [1.83, 14.57, 30.51], [1.83, 12.94, 28.38], [4.07, 14.57, 28.43], [4.08, 12.94, 26.05], [1.84, 14.57, 26.05], [1.86, 12.93, 23.74], [4.09, 14.57, 23.71], [4.12, 12.95, 21.27], [1.86, 14.54, 21.64], [4.07, 16.19, 30.82], [1.83, 17.81, 30.51], [1.83, 16.19, 28.38], [4.07, 17.81, 28.43], [4.08, 16.19, 26.05], [1.84, 17.81, 26.05], [1.83, 16.21, 23.74], [4.06, 17.83, 23.6], [4.06, 16.13, 21.21], [1.74, 17.79, 21.58], [4.07, 19.43, 30.82], [1.83, 21.05, 30.51], [1.83, 19.43, 28.38], [4.07, 21.05, 28.43], [4.08, 19.43, 26.05], [1.84, 21.05, 26.05], [1.8, 19.45, 23.72], [4.01, 21.08, 23.61], [4.01, 19.37, 21.03], [1.67, 20.97, 21.55]], "largest_force_eV_per_A": 0.025}, "run_times": ["structure search with the learned potential PET-MAD and D3 (142 atoms): 199 s on 16 vCPUs (AMD EPYC).", "r²SCAN+rVV10 relaxation of a slab in our DFT code, 3 runs (70 to 142 atoms): 85 to 488 s each on 16 vCPUs (AMD EPYC).", "r²SCAN+rVV10 single point of a slab in our DFT code (142 atoms): 392 s on 60 vCPUs (Intel Xeon).", "r²SCAN+rVV10 single point of a slab in our DFT code, 2 runs (70 to 72 atoms): 121 to 128 s each on 16 vCPUs (AMD EPYC)."]}